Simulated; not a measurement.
{"formula": "CsClO4", "space_group": "Pnma", "property": "electric field gradients and quadrupole couplings", "method": {"name": "r²SCAN", "program": "dft", "known_error": "In our tests on 74 crystals, 83 quadrupole couplings of various elements lay typically 10% from the measured ones, and within 25% four times in five, though small ones can be far off."}, "notes": ["The gradients are for atoms at rest. Vzz is the tensor's principal value of largest size. A coupling is the size of eQVzz/h, for the isotope's tabulated quadrupole moment Q (Stone, IAEA, INDC(NDS)-0833, 2021). A site's number counts its element's sites in the structure's order.", "The remaining notes are on the crystal's structure and ground state.", "The gap in r²SCAN is typically 20 to 30% too narrow, by our tests."], "values": {"sites": {"Cs": {"Vzz_1e21_V_per_m2": -2.91, "asymmetry": 0.24, "isotope": "133Cs", "quadrupole_coupling_size_MHz": 0.241, "highest_NQR_line_MHz": 0.051}, "Cl": {"Vzz_1e21_V_per_m2": -0.29, "asymmetry": 0.76, "Vzz_axis": "at 14° to its shortest bond (to O)", "isotope": "35Cl", "quadrupole_coupling_size_MHz": 0.577, "highest_NQR_line_MHz": 0.315}, "O1": {"Vzz_1e21_V_per_m2": 19.6, "asymmetry": 0.01, "isotope": "17O", "quadrupole_coupling_size_MHz": 12.2, "highest_NQR_line_MHz": 3.65}, "O2": {"Vzz_1e21_V_per_m2": 19.5, "asymmetry": 0.0, "isotope": "17O", "quadrupole_coupling_size_MHz": 12.1, "highest_NQR_line_MHz": 3.62}, "O3": {"Vzz_1e21_V_per_m2": 19.7, "asymmetry": 0.01, "isotope": "17O", "quadrupole_coupling_size_MHz": 12.2, "highest_NQR_line_MHz": 3.66}}}, "structure": {"cell": {"a": 9.943, "b": 5.951, "c": 7.856}, "sites": [["Cs", "4c", 0.187, 0.25, 0.1621], ["Cl", "4c", 0.0603, 0.25, 0.6962], ["O", "4c", 0.1644, 0.25, 0.5674], ["O", "4c", 0.4288, 0.25, 0.8815], ["O", "8d", 0.0752, 0.0515, 0.8026]], "relaxed_in": "r²SCAN", "starting_structure": "a calculated one from the Materials Project"}, "ground_state": {"method": "r²SCAN", "program": "dft", "energy_above_hull_meV_per_atom": 16, "magnetic_order": "none"}, "notes_on_the_results": {"notes": ["By Löwdin's projections, Cl's p orbital along the axis of Vzz holds 1.00 electrons, and the two across it 1.01 each on average. These counts move charge from anions to cations, so they compare only between sites with like neighbours, and to about 0.03 electron. In our tests an imbalance of under 0.2 electron followed the gradient poorly."]}, "run_times": {"this_property": ["r²SCAN single point with electric field gradients (24 atoms, 90 k-points): 8 s on 16 vCPUs (AMD EPYC).", "r²SCAN single point (24 atoms, 90 k-points): 11 s on 16 vCPUs (AMD EPYC).", "Together these used 5.1 vCPU-minutes."]}}